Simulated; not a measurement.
{"formula": "ZnSb", "space_group": "Pbca", "property": "relaxed structure and ground state", "method": {"name": "revTPSS", "program": "VASP 6.6.1", "in_general": "The crystal is relaxed with density functional theory in VASP, a plane-wave PAW code, using revTPSS, a meta-GGA functional, with spin. DFT starts from a learned potential's guess (PET-MAD or PET-OMat) where that lies near the starting structure, and from the starting structure too where the guess goes far. A few collinear magnetic orders are tried wherever a moment survives, and the relaxation keeps the starting symmetry unless such an order lowers it. All this is at 0 K, for perfectly ordered crystals, without zero-point energy, spin–orbit coupling, a Hubbard U or long-range dispersion forces. VASP gives the energies, forces and stresses, and our own optimiser moves the atoms and the cell, with the stress corrected for the finite cutoff.", "caveats": ["In our tests this functional took one or more elements, which it isn't run on, to energies that seem too low by over 0.1 eV per atom. A compound could do the same."]}, "structure": {"cell": {"a": 6.153, "b": 7.688, "c": 8.035}, "sites": [["Zn", "8c", 0.0417, 0.1048, 0.1275], ["Sb", "8c", 0.1435, 0.5858, 0.8901]], "relaxed_in": "revTPSS", "starting_structure": "a measured one from the Crystallography Open Database", "before_relaxation": {"space_group": "Pbca", "cell": {"a": 6.218, "b": 7.741, "c": 8.115}, "sites": [["Zn", "8c", 0.0461, 0.1115, 0.1327], ["Sb", "8c", 0.142, 0.5841, 0.8917]]}}, "values": {"volume_Å3_per_atom": 23.75, "density_g_per_cm3": 6.54, "formation_energy_eV_per_atom": 0.04, "band_gap_eV": 0.0, "magnetic_order": "none"}, "measured": ["Measured at an unlisted temperature: a = 6.218 Å, b = 7.741 Å and c = 8.115 Å (Wyckoff, Crystal Structures, volume 1, 1963; COD 9008882). The relaxed volume is 2.7% smaller. In the measured cell, the relaxed fractional coordinates put every atom within 0.08 Å of its measured place."], "notes_on_the_results": {"notes": ["Relaxed ZnSb: space group Pbca, 16 atoms in the primitive cell, 23.75 Å³ per atom, 6.54 g/cm³", "Neighbours: Zn has 4 Sb (2 at 2.64, 1 at 2.72 and 1 at 2.86 Å) and 1 Zn at 2.66 Å. Sb has 4 Zn (2 at 2.64, 1 at 2.72 and 1 at 2.86 Å) and 1 Sb at 2.82 Å.", "Formation energy: 0.040 eV per atom, from hcp Zn (space group P6_3/mmc) and rhombohedral Sb (space group R-3m).", "Magnetism: no moments survive from a start with parallel spins.", "Band gap (revTPSS): none, or under 0.05 eV, as the valence and conduction bands touch or nearly do. They are at most 0.04 eV apart, and the search goes no further. The density of states at the Fermi level, averaged over about 0.1 eV, is under 0.02 per eV per atom."]}, "run_times": {"this_calculation": ["VASP, revTPSS single point (16 atoms, 3×3×3 k-mesh, spin-polarised, light settings): 9.4 min on 4 vCPUs (AMD EPYC).", "VASP, revTPSS single point, 2 runs (16 atoms): 4.9 min (54 k-points) and 5.0 min (64 k-points) on 16 vCPUs.", "The learned potential PET-OMat, finite-difference Hessian to precondition DFT's relaxation, 2 runs (16 atoms): 10 to 11 s each on 4 vCPUs (Intel Xeon).", "VASP, revTPSS relaxation, 2 runs (16 atoms): 11 min (54 k-points, 3 steps) and 13 min (24 k-points, 5 steps) on 16 vCPUs (AMD EPYC).", "VASP, revTPSS single point with band energies (16 atoms, 54 k-points, bands at 446 k-points): 84 min on 16 vCPUs (AMD EPYC).", "Together these used 32 vCPU-hours."]}}